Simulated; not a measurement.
{"material": "amorphous Sb₅₃Te₂₂S₁₈Se₇", "family": "selector and phase-change alloys", "design": {"base": "Sb", "second": "Te", "second_percent": 22, "third": "S", "third_percent": 18, "fourth": "Se", "fourth_percent": 7}, "nominal_atomic_percent": {"S": 18.0, "Sb": 53.0, "Se": 7.0, "Te": 22.0}, "method": "One cell of this glass, which learned potentials quenched from the melt and DFT then relaxed. One cell's values scatter about the glass's. The melts were cooled under a load, which was chosen to bring six trial glasses near their measured densities. So fast a quench leaves more disorder than a real glass has, and the composition may really crystallise or unmix. The cells were relaxed in r²SCAN+rVV10 at one k-point, without spin, first by VASP and then more tightly by our DFT code, which moved this cell's atoms by up to 1.41 Å. The density, the neighbours, the spectrum and HSE06's levels are our DFT code's, of the cells as it left them. The moduli, the formation energy and any dielectric constant are VASP's, of the cells as VASP had left them. A cell counts as relaxed if no force is over 0.15 eV/Å. A learned potential proposes how the ions follow a strain or a field, and directions in which it slides are pinned. That can leave one cell's modulus a fifth too high. The moduli are Voigt's averages, an upper bound. Neighbours are counted within 0.4 Å of the sum of their covalent radii but not across four-membered rings, and their means are over the atoms. The mean bond length averages each kind of bond's median. The formation energy is from the elements' crystals and molecules, whose runs had their own cutoff and k-meshes, with no correction. The electrons' responses are plain r²SCAN's. The spectrum is our DFT code's, of independent electrons on a 2×2×2 mesh, with the empty bands raised by HSE06's shift. Tauc's line is fitted where α is 100,000 to 400,000 per cm. The index is at 1550 nm, from that spectrum alone. The index leaves out the defects' absorption, below the Tauc gap or under 0.25 eV in r²SCAN. From that cut up to the foot of the range of Tauc's fit, or to 0.2 eV above the cut if that is higher, ε₂ is capped by a curve of Tauc's form, (1 − cut/E)², which is scaled to meet the spectrum there, so that ε₂ falls to zero with no step. That shape is a choice. The cut, and the share of ε₂ that the cap keeps, are the whole glass's. A nearly gapless cell's index can be a fifth from the others'. In plain r²SCAN this cell's gap is 0.47 eV at Γ, but 0.35 eV on the spectrum's mesh, so a gap at Γ overstates its band gap.", "check_against_measurements": {"summary": "Against measurements on chalcogenide films and glasses, this method's mean error, and its root-mean-square error in a change, were: density 3% low and 4% (32 cases, and 1 with no value); Young's modulus 14% low and 20% (32 cases); index 7% high and 11% (18 cases); dielectric constant κ 4% high and 24% (8 cases, and 2 with no value); Tauc gap 22% low and 29% (27 cases). Over amorphous materials of all sorts, they were 1% high and 2% for 50 bond lengths, and 1% high and 13% for 53 coordination numbers. Between like materials the Tauc gap did no better than predicting no change. There were too few cases to judge dielectric constant κ. No formation energy or thermal conductivity was compared. The check didn't have the cap on the spectrum, or our DFT code's relaxation, spectra and levels, so the errors with those are untested.", "properties": {"density": {"bar": "met", "least_change_taken_as_resolved": "10%"}, "Young's modulus": {"bar": "missed, with an error in a change of 20%, against a bar of 13% and 44% for predicting no change", "least_change_taken_as_resolved": "22%"}, "refractive index": {"bar": "missed, with an error in a change of 11%, against a bar of 3.5% and 22% for predicting no change", "least_change_taken_as_resolved": "13%"}, "mean bond length": {"bar": "missed, with an error in a change of 2.7% among films, against a bar of 2% and 22% for predicting no change", "least_change_taken_as_resolved": "4%"}, "mean coordination number": {"bar": "missed, with an error in a change of 13% (15% among films), against a bar of 10% and 69% for predicting no change", "least_change_taken_as_resolved": "17%"}}, "failed": {"Tauc gap, between like materials": "an error in a change of 29%, against a bar of 9% and 24% for predicting no change"}}, "atoms_in_the_cell": {"S": 18, "Sb": 52, "Se": 7, "Te": 22}, "density_g_per_cm3": 5.476, "mean_coordination": 2.667, "mean_bond_length_angstrom": 2.757, "formation_energy_ev_per_atom": -0.047, "refractive_index": 4.736, "tauc_gap_ev": 0.619, "hse06_gap_between_levels_at_gamma_ev": 0.639, "failures": ["It gave no response to a field. As VASP had left it, its gap in r²SCAN is under 0.25 eV, which is too narrow for a finite field.", "It gave no elastic constants. The learned potential, which proposes the ions' moves, kept sliding into other minima."], "structure_from_the_learned_potential": {"cubic_cell_side_angstrom": 14.437, "positions_angstrom": {"S": [[8.63, 0.595, 9.823], [6.942, 3.919, 9.933], [11.475, 4.95, 4.785], [8.072, 13.208, 3.339], [5.829, 7.387, 9.836], [6.887, 10.736, 10.709], [1.817, 4.383, 12.62], [5.5, 4.907, 3.455], [9.092, 11.74, 8.319], [8.08, 9.908, 5.189], [13.684, 13.45, 2.916], [14.326, 9.207, 5.147], [10.431, 1.011, 4.529], [13.075, 6.797, 2.251], [7.594, 0.028, 6.419], [4.763, 9.186, 13.02], [8.238, 6.378, 5.24], [6.048, 5.291, 13.212]], "Sb": [[1.046, 7.204, 6.704], [11.013, 2.336, 8.765], [7.608, 6.647, 11.64], [5.058, 12.669, 5.127], [10.823, 12.035, 0.293], [1.408, 0.198, 2.881], [8.558, 2.792, 12.274], [0.649, 1.507, 7.271], [12.19, 9.805, 1.446], [6.557, 2.837, 4.244], [11.097, 4.842, 11.158], [4.82, 2.884, 10.571], [2.921, 13.646, 8.952], [4.428, 9.965, 10.738], [3.249, 4.269, 2.6], [13.085, 4.433, 3.031], [7.688, 9.686, 8.617], [8.062, 4.564, 0.063], [12.848, 7.189, 7.891], [0.372, 4.164, 10.569], [7.384, 9.19, 13.046], [3.09, 9.271, 7.145], [0.865, 10.137, 13.527], [12.891, 10.835, 10.222], [6.328, 8.442, 4.246], [10.388, 10.198, 12.37], [8.986, 5.888, 7.553], [6.309, 0.95, 12.125], [12.788, 0.028, 0.877], [3.308, 6.347, 12.311], [9.989, 7.424, 2.031], [9.469, 4.799, 3.316], [1.871, 7.542, 0.046], [7.134, 13.402, 8.584], [9.705, 13.223, 11.193], [10.083, 8.485, 4.893], [1.228, 4.504, 4.719], [13.368, 6.788, 10.694], [12.796, 8.573, 13.121], [10.078, 6.387, 13.459], [11.613, 9.836, 7.837], [9.642, 0.627, 2.256], [6.148, 5.555, 8.212], [12.418, 13.665, 10.272], [2.907, 3.314, 6.806], [8.421, 11.288, 1.808], [5.324, 14.088, 1.56], [13.808, 6.062, 0.002], [9.612, 13.318, 5.54], [13.504, 11.326, 6.193], [2.01, 0.117, 13.359], [2.243, 9.959, 4.409]], "Se": [[5.043, 10.641, 3.411], [0.103, 2.057, 4.504], [12.786, 3.106, 12.023], [0.253, 10.381, 1.65], [7.349, 1.909, 1.898], [4.815, 7.521, 6.206], [5.196, 11.425, 7.387]], "Te": [[1.678, 8.212, 10.862], [4.059, 1.522, 4.08], [13.341, 3.707, 7.7], [13.884, 12.967, 13.134], [0.818, 11.282, 8.607], [1.263, 1.17, 10.222], [10.151, 0.691, 13.271], [2.529, 5.443, 8.657], [11.842, 14.269, 7.473], [0.632, 2.03, 0.673], [6.869, 12.463, 14.162], [4.528, 1.752, 14.224], [2.152, 12.729, 5.278], [2.81, 12.656, 0.938], [11.348, 10.982, 3.976], [3.05, 7.227, 2.549], [9.048, 3.142, 6.944], [10.993, 3.268, 1.252], [9.779, 8.253, 10.018], [4.961, 1.287, 8.241], [3.852, 12.752, 11.456], [7.265, 7.809, 1.242]]}}, "structure_relaxed_by_dft": {"cubic_cell_side_angstrom": 14.603, "positions_angstrom": {"S": [[8.946, 0.715, 9.822], [7.035, 3.85, 9.896], [11.71, 5.261, 4.7], [8.175, 13.281, 3.426], [5.913, 7.394, 9.985], [6.976, 10.935, 10.896], [1.594, 4.452, 12.649], [5.32, 5.0, 3.88], [9.274, 11.913, 8.495], [8.263, 10.036, 5.347], [13.728, 13.648, 2.948], [14.549, 9.39, 5.117], [10.658, 0.831, 4.599], [13.127, 7.029, 2.05], [7.728, 14.535, 6.491], [4.597, 9.301, 13.084], [8.307, 6.493, 5.395], [6.01, 5.241, 13.188]], "Sb": [[1.142, 7.233, 6.758], [11.142, 2.291, 8.767], [7.495, 6.685, 11.755], [5.095, 12.78, 5.346], [11.08, 12.244, 0.082], [1.171, 0.448, 2.966], [8.635, 2.906, 12.388], [0.795, 1.551, 7.357], [12.526, 10.057, 1.392], [6.239, 2.927, 4.816], [10.898, 4.706, 11.146], [4.909, 2.861, 10.632], [3.067, 13.753, 9.022], [4.581, 10.279, 10.829], [3.323, 4.301, 2.565], [13.252, 4.684, 2.902], [7.892, 9.891, 8.841], [7.964, 4.677, 0.026], [13.043, 7.249, 7.772], [0.236, 4.132, 10.47], [7.131, 9.164, 13.408], [3.033, 9.345, 7.397], [1.083, 10.411, 13.975], [12.935, 10.903, 10.137], [6.403, 8.648, 4.477], [10.322, 8.845, 13.146], [9.07, 5.915, 7.657], [6.435, 0.949, 12.204], [12.801, 14.476, 0.857], [3.106, 6.328, 12.322], [9.861, 7.602, 2.003], [9.63, 4.904, 3.362], [1.88, 7.6, 0.038], [7.317, 13.571, 8.72], [9.852, 13.556, 11.308], [10.138, 8.479, 4.879], [1.245, 4.474, 4.623], [13.498, 6.754, 10.546], [13.32, 8.765, 12.954], [10.5, 5.997, 13.741], [11.731, 9.874, 7.728], [9.555, 0.726, 2.439], [6.208, 5.585, 8.294], [12.598, 13.766, 10.295], [2.986, 3.388, 6.716], [8.812, 11.538, 1.773], [5.516, 14.266, 1.599], [13.911, 6.266, 14.433], [9.719, 13.355, 5.593], [13.67, 11.415, 6.209], [2.152, 0.323, 13.662], [2.35, 10.043, 4.627]], "Se": [[5.21, 10.849, 3.577], [14.448, 2.203, 4.504], [12.753, 3.165, 11.983], [0.391, 10.677, 1.817], [7.487, 2.311, 2.555], [4.934, 7.749, 6.457], [5.416, 11.571, 7.639]], "Te": [[1.457, 8.159, 10.878], [4.009, 1.433, 4.115], [13.549, 3.696, 7.651], [14.299, 13.267, 13.34], [0.705, 11.358, 8.637], [1.454, 1.231, 10.184], [10.305, 0.888, 13.347], [2.53, 5.467, 8.659], [12.039, 14.422, 7.563], [0.806, 2.213, 0.72], [7.08, 12.709, 14.383], [4.94, 1.835, 14.423], [2.178, 12.784, 5.332], [2.969, 13.026, 1.036], [11.429, 10.999, 3.866], [2.904, 7.211, 2.586], [9.294, 3.226, 6.856], [11.069, 3.287, 1.411], [10.05, 8.474, 10.342], [5.02, 1.182, 8.317], [3.876, 12.948, 11.603], [7.066, 7.665, 1.286]]}}, "structure_as_vasp_had_left_it": {"cubic_cell_side_angstrom": 14.534, "positions_angstrom": {"S": [[8.837, 0.655, 9.835], [6.961, 3.921, 9.911], [11.499, 5.095, 4.762], [8.131, 13.26, 3.39], [5.913, 7.425, 9.891], [6.929, 10.814, 10.773], [1.891, 4.405, 12.686], [5.416, 4.955, 3.62], [9.222, 11.817, 8.417], [8.155, 9.935, 5.179], [13.704, 13.543, 2.9], [14.473, 9.371, 5.208], [10.521, 0.943, 4.544], [13.241, 6.823, 2.19], [7.671, 14.439, 6.472], [4.801, 9.245, 13.064], [8.195, 6.405, 5.241], [6.116, 5.325, 13.214]], "Sb": [[1.077, 7.24, 6.851], [11.127, 2.374, 8.816], [7.658, 6.662, 11.639], [5.097, 12.784, 5.225], [10.814, 12.005, 0.333], [1.364, 0.144, 2.943], [8.616, 2.823, 12.309], [0.756, 1.619, 7.34], [12.381, 9.864, 1.559], [6.457, 2.857, 4.396], [11.086, 4.854, 11.057], [4.818, 2.917, 10.578], [3.011, 13.724, 8.981], [4.46, 10.059, 10.763], [3.272, 4.295, 2.563], [13.113, 4.456, 3.045], [7.776, 9.769, 8.697], [8.092, 4.583, 0.016], [12.958, 7.32, 7.99], [0.385, 4.167, 10.678], [7.372, 9.185, 13.129], [3.073, 9.328, 7.333], [0.994, 10.125, 13.716], [12.941, 10.907, 10.215], [6.303, 8.547, 4.293], [10.403, 10.125, 12.643], [9.055, 5.878, 7.527], [6.314, 1.002, 12.184], [12.861, 0.065, 0.861], [3.355, 6.399, 12.347], [9.938, 7.502, 1.98], [9.491, 4.845, 3.289], [1.883, 7.488, 0.058], [7.255, 13.485, 8.705], [9.823, 13.38, 11.233], [10.044, 8.359, 4.894], [1.243, 4.504, 4.674], [13.401, 6.803, 10.765], [12.984, 8.628, 13.138], [10.215, 6.285, 13.499], [11.623, 9.958, 7.822], [9.601, 0.576, 2.323], [6.176, 5.6, 8.23], [12.566, 13.762, 10.293], [2.997, 3.441, 6.766], [8.393, 11.343, 1.84], [5.36, 14.179, 1.582], [13.833, 6.097, 14.462], [9.732, 13.361, 5.62], [13.622, 11.461, 6.263], [1.998, 0.058, 13.407], [2.296, 10.022, 4.582]], "Se": [[5.148, 10.828, 3.461], [0.071, 2.101, 4.581], [12.822, 3.26, 12.112], [0.328, 10.52, 1.723], [7.396, 2.014, 2.088], [4.839, 7.647, 6.289], [5.24, 11.585, 7.514]], "Te": [[1.733, 8.249, 10.927], [4.009, 1.533, 4.047], [13.474, 3.798, 7.743], [13.975, 13.073, 13.248], [0.8, 11.299, 8.669], [1.473, 1.27, 10.311], [10.24, 0.753, 13.316], [2.563, 5.505, 8.709], [12.001, 14.385, 7.505], [0.579, 2.0, 0.608], [6.954, 12.644, 14.276], [4.62, 1.78, 14.326], [2.115, 12.791, 5.341], [2.851, 12.753, 0.995], [11.434, 10.911, 4.035], [2.925, 7.263, 2.618], [9.12, 3.105, 6.999], [11.05, 3.334, 1.248], [9.848, 8.29, 10.068], [5.017, 1.211, 8.276], [3.864, 12.805, 11.525], [7.186, 7.867, 1.238]]}}, "run_times": ["melt and quench on a learned NEP in LAMMPS, and an anneal on PET-MAD-S 1.6, 6 runs (99 to 101 atoms): 664 to 1,846 s each on 4 vCPUs (AMD EPYC, Intel Xeon).", "r²SCAN+rVV10 relaxation in our DFT code, 6 runs (99 to 101 atoms): 105 to 153 s each on 8 vCPUs (AMD EPYC).", "r²SCAN optical spectrum and HSE06 levels in our DFT code, 6 runs (99 to 101 atoms): 102 to 135 s each on 16 vCPUs (AMD EPYC)."]}